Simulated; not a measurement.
{"formula": "MgMnO(PO4)", "space_group": "Cc", "property": "band gap", "method": {"name": "HSE06, without phonons or spin–orbit coupling", "program": "dft", "known_error": "In our tests on 44 magnetic insulators of 3d metals, HSE06 missed the measured gap, mostly an edge of absorption, by 0.7 eV on average, and was usually too wide."}, "notes": ["Whether the gap is direct is judged in the zone of the magnetic cell, which is twice as large as the crystal's primitive cell and folds its bands.", "Excitations within a partly filled d shell can absorb light far below this gap.", "The remaining notes are on the crystal's structure and ground state.", "r²SCAN+U can choose the wrong magnetic order, or give one to a crystal that really has none."], "structure": {"cell": {"a": 6.769, "b": 8.294, "c": 6.79, "beta": 113.69}, "sites": [["Mg", "4a", 0, 0.1823, 0], ["Mn", "4a", 0.0647, 0.4911, 0.7987], ["P", "4a", 0.0826, 0.1451, 0.5565], ["O", "4a", 0.0214, 0.2373, 0.7187], ["O", "4a", 0.0715, 0.4114, 0.0563], ["O", "4a", 0.1754, 0.2641, 0.4417], ["O", "4a", 0.2388, 0.0045, 0.668], ["O", "4a", 0.3898, 0.4501, 0.8932]], "relaxed_in": "r²SCAN+U (U = 1.7 eV on Mn)", "starting_structure": "a calculated one from the Materials Project"}, "values": {"band_gap_eV": 2.99, "gap_type": "direct", "least_direct_gap_eV": 2.99, "sizes_of_the_largest_moments_within_atomic_spheres_μB": {"Mn": 3.29}}, "ground_state": {"method": "r²SCAN+U", "program": "dft", "energy_above_hull_meV_per_atom": 46, "band_gap_eV": 1.48, "magnetic_order": "antiferromagnetic"}, "run_times": {"this_property": ["HSE06 single point with band energies (32 atoms, 3×3×3 k-mesh, bands at 6 k-points, spin-polarised): 2.5 min on 16 vCPUs (AMD EPYC)."]}}